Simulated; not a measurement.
{"formula": "NaFeCl4", "space_group": "P2_12_12_1", "property": "magnetic ground state among collinear orders", "method": {"name": "r²SCAN+U+rVV10 (U = 2.5 eV on Fe)", "program": "dft", "known_error": "On oxides and halides with a U in our tests, it told rightly whether a magnet has a net moment or is an antiferromagnet in 158 of 184, missed measured ordered moments by 0.3 μB on average, and gave an order to 10 of 11 that really have none. Its competing phases and elements may have used one too. Put on one zero, their energies agreed within 0.13 meV per atom in nine of ten, but about one magnetic run in fifty ended in another state."}, "notes": ["The moments are spins alone, and a site's is that within a sphere whose radius is about 0.4 of its atom's shortest bond.", "A label such as Cl1 counts that element's sites, in the structure's order.", "In our tests on five chlorides and bromides, the gap in r²SCAN with a U was up to 1.5 eV too narrow."], "caution": "Some of these results are doubtful; see the notes after them.", "values": {"magnetic_order": "antiferromagnetic", "kind_of_order_is_decided_in_this_method": true, "net_moment_μB_per_formula_unit": 0.0, "site_moments_μB": {"Fe": [3.91, -3.91], "Cl1": [0.15, -0.15], "Cl2": [0.15, -0.15], "Cl3": [0.14, -0.14], "Cl4": [0.13, -0.13]}, "list_of_orders": [{"order": "the ground state's order (spins opposed in none of the Fe–Fe pairs at 4.91 Å, all at 5.27 Å and none at 6.18 Å)", "energy_meV_per_magnetic_atom": -3.6}, {"order": "spins opposed in all of the Fe–Fe pairs at 4.91 Å, none at 5.27 Å and none at 6.18 Å", "energy_meV_per_magnetic_atom": -3.0}, {"order": "spins opposed in half of the Fe–Fe pairs at 4.91 Å, none at 5.27 Å and none at 6.18 Å", "energy_meV_per_magnetic_atom": -2.6}, {"order": "spins opposed in half of the Fe–Fe pairs at 4.91 Å, half at 5.27 Å and none at 6.18 Å", "energy_meV_per_magnetic_atom": -1.9}, {"order": "parallel spins", "energy_meV_per_magnetic_atom": 0}]}, "structure": {"cell": {"a": 6.182, "b": 9.68, "c": 10.032}, "sites": [["Na", "4a", 0.0566, 0.0398, 0.1346], ["Fe", "4a", 0.0304, 0.7389, 0.7878], ["Cl", "4a", 0.14, 0.5586, 0.9034], ["Cl", "4a", 0.1695, 0.7327, 0.5849], ["Cl", "4a", 0.1732, 0.9277, 0.8786], ["Cl", "4a", 0.1715, 0.7572, 0.2137]], "relaxed_in": "r²SCAN+U+rVV10 (U = 2.5 eV on Fe)", "starting_structure": "a measured one from the Crystallography Open Database"}, "ground_state": {"method": "r²SCAN+U+rVV10", "program": "dft", "energy_above_hull_meV_per_atom": 12}, "notes_on_the_results": {"notes": ["By their coarse meshes of k-points, the list's energies can be several meV off.", "Its volume ends 5% smaller than in the measured structure from which it began, which is beyond the usual error.", "Spins are parallel out to 4.91 Å, and opposed in all of the Fe–Fe pairs at 5.27 Å and in none at 6.18 Å. The spins form alternating (100) layers, 3.1 Å apart.", "This is the lowest state found from 13 collinear starts. The list's distances and energies, per Fe, are from rougher runs with fewer k-points, on the structure relaxed from parallel spins. With the full k-points, and relaxed only where that promised a gain, this state lies 3.6 meV per Fe below parallel spins. Relaxing this order promised next to no gain, so its structure is the one to which the parallel start relaxed. The list leaves out further states, from −1.8 up."]}}